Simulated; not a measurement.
{"formula": "ZnMo2O4", "space_group": "Fd-3m", "property": "phonon spectrum", "method": {"name": "harmonic phonons by finite displacements in r²SCAN+U", "program": "The DFT code for the forces and phonopy 4.13 for the dynamical matrices, with our own scripts for the force constants, their interpolation and the sums", "known_error": "In our tests of r²SCAN on magnetic insulators, mostly with a U, the highest optical frequency at Γ, without any longitudinal shift, was typically 1% from the measured one and at worst 35% (17 crystals), and the entropy, which lacks the spins' part, up to 22% too low (4). Those tests had phonopy's usual interpolation, and not this one, which hasn't been tested against measurement. It's least sure for the softest sound waves, which it can make too stiff or too soft, and so for the displacements, above all in layers, chains or molecules."}, "notes": ["The force constants are from frozen waves at 4 distinct wavevectors, on a superlattice that is at least 12 Å across.", "Its magnetic state has less symmetry than its space group, as has any distortion that comes with it, which can split modes, and where it makes two kinds of one named point, the softer is listed.", "The LO–TO splitting is from Born charges and ε∞ found by perturbation theory with PBEsol+U, on the crystal as relaxed in PBEsol+U, with a U of 4.38 eV on Mo, so the longitudinal modes and the highest frequency are less sure than the rest.", "The optical frequencies at Γ are without the shift of the longitudinal modes.", "The sums over the modes are given whether or not the crystal survives to each temperature, and leave out anharmonicity, thermal expansion and the spins' part.", "An instability between the calculated wavevectors could be missed, as could a weak one to a uniform strain.", "The Debye temperature is that of a Debye spectrum with the same mean frequency, and can lie far from the usual one, which rests on the sound waves.", "The remaining notes are on the crystal's structure and ground state.", "The gap in r²SCAN+U may be too narrow, but a U on Mo or W can also open a gap in a crystal that is really a metal.", "r²SCAN+U can choose the wrong magnetic order, or give one to a crystal that really has none."], "caution": "The crystal's structure or ground state is in some doubt; see the notes after the results.", "values": {"has_imaginary_modes": false, "highest_frequency_cm-1": 650, "optical_frequencies_at_gamma_cm-1": [114, 151, 151, 151, 158, 158, 175, 175, 181, 203, 230, 245, 270, 270, 283, 412, 415, 418, 419, 419, 419, 427, 427, 432, 437, 439, 441, 441, 476, 476, 483, 546, 546, 551, 556, 558, 558, 592, 624], "highest_longitudinal_frequency_at_gamma_cm-1": 632, "frequencies_at_zone_boundary_cm-1": {"X": [79, 86, 94, 124, 131, 137, 142, 157, 175, 186, 192, 202, 204, 213, 232, 240, 246, 270, 397, 403, 403, 405, 410, 421, 430, 431, 446, 449, 450, 451, 490, 500, 514, 522, 524, 525, 545, 561, 570, 571, 617, 624], "L": [80, 80, 105, 107, 119, 140, 144, 152, 171, 175, 184, 188, 207, 220, 226, 236, 262, 281, 388, 397, 404, 407, 409, 429, 431, 436, 440, 451, 456, 457, 492, 499, 501, 507, 540, 544, 545, 545, 567, 590, 595, 650]}, "dispersion_cm-1": {"(ζ, 0, 0)": {"ζ = 0": [0, 0, 0, 116, 151, 151, 151, 158, 158, 175, 175, 181, 203, 230, 249, 270, 270, 283, 412, 415, 419, 419, 419, 420, 427, 427, 432, 437, 441, 441, 476, 476, 483, 509, 546, 546, 555, 558, 558, 592, 624, 625], "ζ = 1/2*": [49, 50, 113, 134, 137, 140, 142, 142, 166, 169, 177, 190, 212, 220, 230, 252, 261, 268, 402, 404, 407, 409, 413, 431, 433, 434, 437, 440, 448, 453, 484, 492, 499, 504, 539, 539, 550, 564, 564, 593, 601, 636], "ζ = 1": [80, 82, 114, 123, 134, 140, 140, 161, 184, 188, 188, 198, 198, 226, 226, 227, 233, 235, 396, 396, 406, 410, 419, 419, 433, 434, 443, 443, 454, 462, 499, 499, 505, 516, 521, 527, 542, 568, 578, 578, 617, 617]}, "(ζ, ζ, 0)": {"ζ = 0": [0, 0, 0, 115, 151, 151, 151, 158, 160, 175, 175, 181, 203, 230, 247, 270, 272, 283, 412, 415, 418, 419, 419, 420, 427, 427, 432, 437, 440, 441, 476, 476, 483, 507, 546, 548, 555, 556, 558, 592, 624, 629], "ζ = 1/2*": [71, 80, 109, 122, 134, 135, 147, 150, 154, 169, 178, 203, 213, 223, 226, 242, 254, 278, 389, 402, 406, 413, 417, 426, 429, 436, 440, 443, 449, 459, 488, 500, 501, 509, 537, 540, 544, 551, 562, 592, 600, 642], "ζ = 1": [79, 86, 94, 124, 131, 137, 142, 157, 175, 186, 192, 202, 204, 213, 232, 240, 246, 270, 397, 403, 403, 405, 410, 421, 430, 431, 446, 449, 450, 451, 490, 500, 514, 522, 524, 525, 545, 561, 570, 571, 617, 624]}, "(ζ, ζ, ζ)": {"ζ = 0": [0, 0, 0, 114, 151, 151, 151, 158, 161, 175, 175, 181, 203, 230, 246, 270, 273, 283, 412, 415, 418, 419, 419, 420, 427, 427, 432, 437, 440, 441, 476, 476, 483, 507, 546, 548, 555, 555, 558, 592, 624, 630], "ζ = 1/4*": [46, 47, 95, 117, 138, 141, 146, 154, 163, 169, 173, 180, 215, 231, 239, 253, 266, 281, 398, 402, 408, 413, 416, 429, 430, 434, 437, 441, 445, 447, 484, 490, 495, 505, 543, 546, 550, 552, 561, 590, 607, 643], "ζ = 1/2": [80, 80, 105, 107, 119, 140, 144, 152, 171, 175, 184, 188, 207, 220, 226, 236, 262, 281, 388, 397, 404, 407, 409, 429, 431, 436, 440, 451, 456, 457, 492, 499, 501, 507, 540, 544, 545, 545, 567, 590, 595, 650]}}, "density_of_states": {"bin_width_cm-1": 40, "percent_of_modes": [0, 3, 6, 11, 8, 9, 6, 0, 0, 3, 19, 7, 9, 10, 5, 3, 1]}, "mean_frequency_cm-1": 351, "mean_frequency_by_element_cm-1": {"Zn": 182, "Mo": 220, "O": 459}, "debye_temperature_of_the_mean_frequency_K": 674, "widest_gap_cm-1": 103, "branch_groups": [{"branches": 18, "range_cm-1": [0, 283], "kinetic_energy_percent": {"Mo": 56, "Zn": 32, "O": 12}}, {"branches": 12, "range_cm-1": [386, 465], "kinetic_energy_percent": {"O": 90, "Mo": 10}}, {"branches": 12, "range_cm-1": [475, 650], "kinetic_energy_percent": {"O": 93}}], "zero_point_energy_meV_per_atom": 65.3, "vibrational_free_energy_meV_per_atom": {"50 K": 65, "100 K": 64, "200 K": 55, "298 K": 39, "600 K": -46, "1000 K": -214}, "vibrational_entropy_J_per_K_mol_atoms": {"50 K": 1.1, "100 K": 4.4, "200 K": 12.1, "298 K": 19.0, "600 K": 34.0, "1000 K": 46.2}, "isochoric_heat_capacity_J_per_K_mol_atoms": {"50 K": 2.6, "100 K": 7.4, "200 K": 15.0, "298 K": 19.2, "600 K": 23.2, "1000 K": 24.3}, "isochoric_specific_heat_at_298_K_J_per_g_K": 0.419, "mean_on_site_force_constant_N_per_m": {"Zn": 151, "Mo": 360, "O": 211}, "rms_displacement_along_one_axis_at_298_K_Å": {"Zn": 0.077, "Mo": 0.065, "O": 0.077}, "rms_displacement_along_one_axis_at_0_K_Å": {"Zn": 0.041, "Mo": 0.033, "O": 0.052}}, "structure": {"origin_choice": 2, "cell": {"a": 8.763}, "sites": [["Zn", "8a", 0.125, 0.125, 0.125], ["Mo", "16d", 0.5, 0.5, 0.5], ["O", "32e", 0.2558, 0.2558, 0.2558]], "relaxed_in": "r²SCAN+U (U = 2.7 eV on Mo)", "starting_structure": "a calculated one from the Alexandria database"}, "ground_state": {"method": "r²SCAN+U", "program": "dft", "energy_above_hull_meV_per_atom": 0, "magnetic_order": "antiferromagnetic"}, "notes_on_the_results": {"notes": ["For the interpolation, each force constant, apart from the dipoles' part, which is summed by Ewald's method, is shared among its pair's periodic images, with weights that fall as the seventh power of their distance, and the shares are then adjusted to meet Born and Huang's conditions of rotational invariance and zero stress. That leaves the modes at the superlattice's own wavevectors as they were calculated.", "The zone's boundary is listed only where a wave doubles the cell. The softest mode there has 57% of its kinetic energy on Mo, 26% on Zn and 17% on O, and moves the atoms mostly across the wavevector. Zn moves furthest.", "The forces are those of its calculated antiferromagnetic order at 0 K.", "The dispersion's lines are in the reciprocal axes of the conventional cell, and run from Γ up to the wave that doubles the primitive cell. A point with * is interpolated, which is least sure for the lowest branches, and can make a real mode imaginary, or an imaginary one real. At ζ = 0 the longitudinal modes have their shift for that direction. The moments make some equivalent directions unlike. Each line is only one of those, and its indices don't say which.", "The remaining notes are on the crystal's structure and ground state.", "In its magnetic order, a distortion strains the crystal by up to 0.9% and shifts atoms by up to 0.04 Å, which is averaged out in the structure that is given.", "A U works against bonds between atoms of Mo or W, and favours moments in their place. In this crystal, atoms of Mo or W have moments, and their polyhedra share edges or faces. Not all such neighbours really bond. But if these do, their moments, their couplings and the gap may be false, and a form with shorter bonds may be more stable. An oxide may also seem much more stable than it is: of 36 with such moments, the U lowered the energy above the hull in 28, and by over 100 meV per atom in 11."]}, "run_times": {"this_property": ["r²SCAN+U single point (28 atoms, 64 k-points, spin-polarised): 68 s on 4 vCPUs (Intel Xeon).", "r²SCAN+U single point, 50 runs (spin-polarised): from 19 s (28 atoms, 64 k-points) to 2.2 min (56 atoms, 32 k-points) on 16 vCPUs, summing to 49 min.", "PBEsol+U single point, 2 runs (28 atoms, spin-polarised): 25 s (36 k-points) and 48 s (108 k-points) on 4 vCPUs (Intel Xeon).", "PBEsol+U relaxation (28 atoms, 36 k-points, spin-polarised, 5 steps): 17 s on 16 vCPUs (Intel Xeon).", "PBEsol+U single point with band energies, 2 runs (28 atoms, 108 k-points, spin-polarised): 36 s (bands at 12 k-points) and 38 s (bands at 42 k-points) on 16 vCPUs (Intel Xeon).", "PBEsol+U DFPT permittivity and Born charges with their ground state (28 atoms, 75 k-points, further k-points of its own for the field's response, spin-polarised): 82 s on 16 vCPUs (Intel Xeon).", "phonopy, phonon spectrum and thermal properties from given force constants (14 atoms): 5 s on 4 vCPUs (AMD EPYC).", "phonopy, phonon spectrum and thermal properties from given force constants (14 atoms): 33 s on 1 vCPU (Intel Xeon).", "phonopy, phonon density of states from given force constants (14 atoms): 14 s on 1 vCPU (Intel Xeon).", "phonopy, phonon dispersion from given force constants (14 atoms): 1 s on 1 vCPU (Intel Xeon).", "Together these used 14 vCPU-hours."]}}